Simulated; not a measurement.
{"formula": "CoC6O2N6H8", "space_group": "C2/m", "property": "band gap", "method": {"name": "HSE06, without phonons or spin–orbit coupling", "program": "dft", "known_error": "In our tests on 44 magnetic insulators of 3d metals, HSE06 missed the measured gap, mostly an edge of absorption, by 0.7 eV on average, and was usually too wide."}, "notes": ["The least direct gap is taken within one spin.", "Excitations within a partly filled d shell can absorb light far below this gap.", "Coordinates of k are in the reciprocal axes of the conventional cell.", "The remaining notes are on the crystal's structure and ground state.", "r²SCAN+rVV10 can choose the wrong magnetic order, or give one to a crystal that really has none."], "caution": "The crystal's structure or ground state is in some doubt; see the notes after the results.", "values": {"band_gap_eV": 4.18, "gap_type": "indirect, but nearly direct", "valence_top_at": "zone-boundary point k = (0, 0, 0.5)", "conduction_bottom_at": "zone-boundary point k = (1, 0, −0.5)", "least_direct_gap_eV": 4.2, "least_direct_gap_at": "zone-boundary point k = (1, 0, −0.5)"}, "structure": {"cell": {"a": 11.84, "b": 7.31, "c": 6.358, "beta": 120}, "sites": [["Co", "2a", 0, 0, 0], ["C", "4i", 0.23, 0, 0.8824], ["C", "8j", 0.0838, 0.3456, 0.3516], ["O", "4i", 0.1853, 0, 0.0535], ["N", "4i", 0.3763, 0, 0.5326], ["N", "8j", 0.0533, 0.2012, 0.2634], ["H", "4i", 0.1444, 0, 0.7016], ["H", "4i", 0.2581, 0, 0.222], ["H", "8j", 0.2119, 0.3774, 0.0946]], "relaxed_in": "r²SCAN+rVV10", "starting_structure": "a measured one from the Crystallography Open Database"}, "ground_state": {"method": "r²SCAN+rVV10", "program": "dft", "energy_above_hull_meV_per_atom": 290, "band_gap_eV": 1.49, "magnetic_order": "ferromagnetic", "kind_of_order_is_decided_in_this_method": false}, "notes_on_the_results": {"notes": ["Both edges belong to the minority spin.", "The remaining notes are on the crystal's structure and ground state.", "Its volume ends 6% smaller than in the measured structure from which it began. The calculation leaves out thermal and zero-point expansion.", "The magnetic order is undecided, since the lowest states are too close to rank with confidence.", "The gap depends on the order: in r²SCAN+rVV10 and on the same k-points, another state, with opposed spins and no net moment, has a gap that is 0.27 eV wider."]}, "run_times": {"this_property": ["HSE06 single point with band energies (23 atoms, 30 k-points, bands at 5 k-points, spin-polarised): 33 s on 16 vCPUs (AMD EPYC)."]}}